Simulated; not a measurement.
{"formula": "CsRbAuP", "space_group": "P2_1/m", "property": "relaxed structure and formation energy", "method": {"name": "r²SCAN+rVV10", "program": "dft"}, "notes": ["The values with spin–orbit coupling rest on a further run, with no atom moved. All the others leave it out.", "The hull is built from a list of measured and predicted phases of these elements, in the same method. Most of those were relaxed by a learned potential and then loosely by DFT, which in a few left the potential's cell as it was.", "In our tests the cohesive energies of 22 transition metals missed by 0.4 eV per atom on average, and a compound carries its elements' errors in proportion.", "The formation energy is relative to bcc Cs, bcc Rb, fcc Au and black P (measured enthalpies usually start from red P or else from white P, which lies higher).", "Our list of phases has no other structure of this formula, so none was compared."], "caution": "Some of these results are doubtful; see the notes after them.", "values": {"formation_energy_eV_per_atom": -0.57, "energy_above_hull_meV_per_atom": 3, "cohesive_energy_eV_per_atom": 2.81, "band_gap_eV": 0.9, "gap_is_direct": false, "least_direct_gap_eV": 1.02, "density_g_per_cm3": 5.78, "volume_Å3_per_atom": 32.07, "magnetic_order": "none", "formation_energy_with_spin_orbit_eV_per_atom": -0.568, "band_gap_with_spin_orbit_eV": 0.84, "least_direct_gap_with_spin_orbit_eV": 0.96, "dimensions_of_bonding": 3, "is_polar": false, "nearest_neighbours_Å": {"Au–P": 2.4, "Rb–P": 3.47, "Cs–Rb": 3.6}, "neighbours": {"Cs": "5 Rb at 3.60 to 4.31 Å, 4 Au (2 at 3.63 and 2 at 3.80 Å), 4 P (1 at 3.64, 1 at 3.65 and 2 at 3.94 Å) and 2 Cs at 3.89 Å", "Rb": "4 P (1 at 3.47, 1 at 3.59 and 2 at 3.64 Å), 4 Au (2 at 3.57 and 2 at 4.20 Å), 5 Cs at 3.60 to 4.31 Å and 2 Rb at 4.01 Å", "Au": "2 P at 2.40 Å (180° apart), 2 Au at 3.20 Å, 2 Rb at 3.57 Å and 4 Cs (2 at 3.63 and 2 at 3.80 Å)", "P": "2 Au at 2.40 Å (84° apart), 4 Rb (1 at 3.47, 1 at 3.59 and 2 at 3.64 Å) and 4 Cs (1 at 3.64, 1 at 3.65 and 2 at 3.94 Å)"}, "lowest_mixture_of_other_formulas": [{"formula": "Cs2AuP", "space_group": "Cmcm", "share_of_atoms": 0.5, "formation_energy_eV_per_atom": -0.59, "structure_is_by_analogy": true}, {"formula": "Rb2AuP", "space_group": "Cmcm", "share_of_atoms": 0.5, "formation_energy_eV_per_atom": -0.556, "structure_is_by_analogy": true}], "energy_above_that_mixture_meV_per_atom": 3}, "structure": {"cell": {"a": 6.679, "b": 6.398, "c": 6.337, "beta": 108.69}, "sites": [["Cs", "2e", 0.1742, 0.25, 0.5433], ["Rb", "2e", 0.504, 0.25, 0.1923], ["Au", "2a", 0, 0, 0], ["P", "2e", 0.7487, 0.25, 0.7855]], "relaxed_in": "r²SCAN+rVV10", "before_relaxation": {"source": "a calculated one from the Open Quantum Materials Database", "space_group": "P2_1/m", "cell": {"a": 6.568, "b": 6.792, "c": 6.569, "beta": 109.05}, "sites": [["Cs", "2e", 0.1826, 0.25, 0.5253], ["Rb", "2e", 0.5223, 0.25, 0.1758], ["Au", "2a", 0, 0, 0], ["P", "2e", 0.766, 0.25, 0.78]]}}, "notes_on_the_results": {"notes": ["DFT reaches this structure both by itself and after a learned potential has taken the relaxation's first steps. No distortion of lower symmetry was looked for, except any that an order of spins or orbitals brings, so the crystal may be unstable against one.", "No moments survive from a start with parallel spins.", "The band gap is indirect, from Γ to the zone-boundary point k = (0.5, 0, 0). The least direct gap lies at Γ. Here k is in the reciprocal axes of the conventional cell.", "At its size, the gap in r²SCAN+rVV10 is typically 20 to 40% too narrow, by our tests, and can be under half the real one."], "on_the_method": {"known_error": "On compounds with a large volume per atom in our tests, it missed measured formation enthalpies by 0.06 eV per atom and volumes by 1.7% on average. Its competing phases and elements may have used any of our builds. Put on one zero, their energies agreed within 0.13 meV per atom in nine of ten, but about one magnetic run in fifty ended in another state."}}, "run_times": {"relaxation_and_ground_state": ["The learned potential PET-MAD, first guess at the structure, which DFT may not use (8 atoms): 14 s on 4 vCPUs (AMD EPYC).", "r²SCAN+rVV10 single point, 4 runs (8 atoms): from 10 s (48 k-points) to 42 s (150 k-points) on 4 vCPUs (Intel Xeon), summing to 82 s.", "r²SCAN+rVV10 relaxation, 2 runs (8 atoms): 20 s (3×3×3 k-mesh, 5 steps) and 27 s (36 k-points, 6 steps) on 4 vCPUs (Intel Xeon).", "r²SCAN+rVV10 single point with band energies (8 atoms, 96 k-points, bands at 180 k-points): 17 s on 16 vCPUs (Intel Xeon).", "r²SCAN+rVV10 single point with band energies (8 atoms, 96 k-points, bands at 21 k-points): 18 s on 4 vCPUs (Intel Xeon).", "r²SCAN+rVV10+SOC single point with band energies (8 atoms, 48 k-points, bands at 13 k-points): 12 s on 16 vCPUs (Intel Xeon).", "Together these used 18 vCPU-minutes."]}}